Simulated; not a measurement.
{"formula": "ZnFeGaO4", "space_group": "Imma", "property": "lattice thermal conductivity", "of": {"temperature_K": 300}, "method": {"name": "the phonons' Boltzmann equation with three-phonon, four-phonon and isotope scattering but none by spins, and wave-like tunnelling between branches, on forces from r²SCAN+U", "program": "The DFT code, phono3py 4.13 and FourPhonon 1.3, with our own scripts for the force constants", "known_error": "In our test of r²SCAN near 300 K on 44 crystals that are bonded in three dimensions, it lay typically 13% above single crystals' measured values and 50% above polycrystals', and one in ten was off by a factor of 2. None of those was a metal or a magnet, or held hydrogen."}, "notes": ["The conductivity is a mean over directions, for the perfect lattice as it is at 0 K, whether or not that survives to this temperature.", "The force constants were fitted to the forces in 50 randomly displaced supercells, with Born charges found by perturbation theory with PBEsol+U, on the crystal as relaxed in that, with a U of 3.5 eV on Fe.", "The forces are those of the antiferromagnetic state that was calculated, at 0 K. Heat that the spins carry is left out, and so is their scattering of phonons. That scattering would lower the lattice's part, above all where the spins are disordered. In our test at 300 K, MnF₂, MnO and MnTe, and NiO and Fe₂O₃ with a U, came out at 0.7 to 1.4 times their measured conductivities, but Cr₂O₃ at 3.4 times.", "The strongest bonds set the cubic forces' share, which says little of a loosely held atom.", "The carriers' medians are weighted by the heat that each mode carries, and that of the free path needn't be the product of the other two. These medians follow whichever modes still carry the heat, so more scattering can raise them.", "Branches are counted from the lowest at each wavevector.", "The phonons' mesh has 490 wavevectors, and a listed mode's share of the heat is that of all its equivalent wavevectors together. The modes nearest Γ also stand for the longer waves that the mesh misses, so their shares, and those of the lowest frequencies, depend on the mesh.", "Tunnelling between branches is in the conductivity, and is left out of the shares of the heat and of the medians.", "The crystal is taken as perfectly ordered, and any mixing of its elements on one kind of site, as in a solid solution, would usually lower the conductivity, and greatly if their masses differ widely.", "An element's sites are numbered in the order in which the structure lists them.", "The heat capacity and the diffusivity too are the vibrations' alone.", "Wavevectors q are in the reciprocal axes of the conventional cell.", "The remaining notes are on the crystal's structure and ground state.", "In our tests on oxides, the gap in r²SCAN with a U missed measured ones by 0.5 eV on average, and was about as often too wide as too narrow.", "r²SCAN+U can choose the wrong magnetic order, or give one to a crystal that really has none."], "structure": {"cell": {"a": 5.922, "b": 5.934, "c": 8.411}, "sites": [["Zn", "4e", 0, 0.25, 0.6242], ["Fe", "4a", 0, 0, 0], ["Ga", "4c", 0.25, 0.25, 0.25], ["O", "8h", 0, 0.0244, 0.2414], ["O", "8i", 0.2315, 0.25, 0.0135]], "relaxed_in": "r²SCAN+U (U = 2.5 eV on Fe)", "starting_structure": "a calculated one from the Materials Project"}, "values": {"conductivity_W_per_m_K": 20, "conductivity_by_axis_W_per_m_K": {"a": 20, "b": 20, "c": 21}, "isotopically_pure_conductivity_W_per_m_K": 21, "conductivity_in_100_nm_grains_W_per_m_K": 8.6, "conductivity_by_axis_within_one_100_nm_grain_W_per_m_K": {"a": 8.8, "b": 8.6, "c": 8.5}, "frequency_below_which_heat_is_carried_in_100_nm_grains_cm-1": {"50%": 93, "90%": 249}, "percent_of_heat_by_the_lowest_three_branches_in_100_nm_grains": 73, "lattice_thermal_diffusivity_mm2_per_s": 6.7, "isochoric_heat_capacity_MJ_per_m3_K": 3.01, "heat_carriers": {"median_free_path_nm": 170, "median_speed_km_per_s": 3.6, "median_lifetime_ps": 33, "percent_of_heat_capacity_that_carries_half_the_heat": 0.43}, "frequency_below_which_heat_is_carried_cm-1": {"50%": 67, "90%": 152}, "percent_of_heat_by_frequency_cm-1": {"0 to 50": 29, "50 to 75": 28, "75 to 100": 22, "100 to 125": 8, "125 to 150": 3, "150 to 175": 1, "175 to 200": 2, "200 to 225": 2, "225 to 250": 1, "over 250": 4}, "percent_of_heat_by_branch": {"1": 26, "2": 37, "3": 25, "4": 1, "5": 1, "6": 1, "7 to 42": 9}, "modes_that_carry_the_most_heat": [{"branch": 3, "at": "q = (1/7, 0, 0)", "equivalent_wavevectors": 2, "frequency_cm-1": 59, "speed_km_per_s": 7.2, "lifetime_ps": 76, "percent_of_heat": 4.1}, {"branch": 2, "at": "q = (0, 1/7, 0)", "equivalent_wavevectors": 2, "frequency_cm-1": 33, "speed_km_per_s": 4.1, "lifetime_ps": 220, "percent_of_heat": 3.9}, {"branch": 3, "at": "q = (0, 1/7, 0)", "equivalent_wavevectors": 2, "frequency_cm-1": 58, "speed_km_per_s": 7.0, "lifetime_ps": 66, "percent_of_heat": 3.5}, {"branch": 3, "at": "q = (0, 0, 1/5)", "equivalent_wavevectors": 2, "frequency_cm-1": 54, "speed_km_per_s": 6.7, "lifetime_ps": 72, "percent_of_heat": 3.4}, {"branch": 1, "at": "q = (0, 0, 1/5)", "equivalent_wavevectors": 2, "frequency_cm-1": 33, "speed_km_per_s": 4.1, "lifetime_ps": 190, "percent_of_heat": 3.3}, {"branch": 2, "at": "q = (1/7, 0, 0)", "equivalent_wavevectors": 2, "frequency_cm-1": 35, "speed_km_per_s": 4.2, "lifetime_ps": 170, "percent_of_heat": 3.2}, {"branch": 3, "at": "q = (1/7, 0, 1/5)", "equivalent_wavevectors": 4, "frequency_cm-1": 84, "speed_km_per_s": 7.1, "lifetime_ps": 33, "percent_of_heat": 3.0}, {"branch": 2, "at": "q = (1/7, 1/7, 1/5)", "equivalent_wavevectors": 8, "frequency_cm-1": 58, "speed_km_per_s": 4.0, "lifetime_ps": 57, "percent_of_heat": 3.0}], "heat_capacity_weighted_anharmonic_linewidth_percent_of_frequency": 1.7, "cubic_forces_at_classical_thermal_displacements_percent_of_harmonic": 15, "four_phonon_percent_of_heat_carrying_phonons_scattering": 5, "tunnelling_percent_of_conductivity": 2}, "ground_state": {"method": "r²SCAN+U", "program": "dft", "energy_above_hull_meV_per_atom": 7, "magnetic_order": "antiferromagnetic"}, "notes_on_the_results": {"notes": ["The conductivity would be 5% higher without four-phonon scattering, and unchanged in the relaxation-time approximation.", "Our own correction for the longest sound waves, which phono3py's mesh samples poorly, gives 19% of the conductivity.", "The grains' walls are taken to scatter every phonon. The conductivity in grains includes 0.46 W/(m K) of tunnelling, which was calculated again with the walls' scattering added to the modes' widths. The values by axis within one grain include tunnelling.", "By the fitted force constants, the lowest optical mode at Γ is 126 cm⁻¹, with 69% of its kinetic energy on Fe and 24% on Ga; and the lowest mode of the waves that double the cell, at q = (1/2, 0, 1/2), is 91 cm⁻¹, with 37% of its kinetic energy on Fe, 22% on Zn, 21% on Ga and 20% on O (11% on O2). A mode can be low because its atoms are heavy, so these shares needn't show which atom is held most loosely.", "A separate calculation of its harmonic spectrum, by frozen waves, found no imaginary mode at its own wavevectors."]}, "run_times": {"this_property": ["Drawing of randomly displaced supercells: 3 s on 4 vCPUs (AMD EPYC).", "r²SCAN+U single point, 54 runs (spin-polarised): from 13 s (112 atoms, 2 k-points) to 58 s (140 atoms, 6 k-points) on 16 vCPUs, summing to 27 min.", "PBEsol+U single point (28 atoms, 36 k-points, spin-polarised): 17 s on 4 vCPUs (AMD EPYC).", "PBEsol+U single point (28 atoms, 150 k-points, spin-polarised): 15 s on 16 vCPUs (AMD EPYC).", "PBEsol+U relaxation (28 atoms, 36 k-points, spin-polarised, 4 steps): 8 s on 16 vCPUs (AMD EPYC).", "PBEsol+U single point with band energies, 2 runs (28 atoms, 150 k-points, spin-polarised): 16 s (bands at 8 k-points) and 26 s (bands at 73 k-points) on 16 vCPUs (AMD EPYC).", "PBEsol+U DFPT permittivity and Born charges with their ground state (28 atoms, 72 k-points, further k-points of its own for the field's response, spin-polarised): 72 s on 16 vCPUs (AMD EPYC).", "phono3py and FourPhonon, phonon Boltzmann transport with three-phonon scattering and randomly sampled four-phonon processes, after a fit of force constants to given forces (14 atoms, 490 three-phonon q-points): 3.2 min on 16 vCPUs (AMD EPYC).", "Together these used 8.7 vCPU-hours."]}}